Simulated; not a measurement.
{"formula": "CsK3ZnSb2", "space_group": "P6_3/mmc", "property": "Bader charges", "method": {"name": "r²SCAN+rVV10, with Bader's analysis of the density", "program": "our DFT code", "known_error": "In our tests on over 100 crystals, our DFT code's and VASP's mean charges of an element differed by 0.01 e in the median, and by about 0.3 e at most, in perchlorates, where our DFT code's match a calculation with all the electrons."}, "notes": ["A Bader charge is not an oxidation state: in a salt it's usually smaller, and in an alloy it also counts how the atoms share the space.", "Our own script averages the atoms' charges, and gives any maximum of the density on a bond between two like atoms of a non-metal or metalloid to those atoms.", "The values leave out spin–orbit coupling.", "The remaining notes are on the crystal's structure and ground state.", "The gap in r²SCAN+rVV10 is typically 20 to 30% too narrow, by our tests."], "structure": {"cell": {"a": 6.124, "c": 17.377}, "sites": [["Cs", "2b", 0, 0, 0.25], ["K", "2a", 0, 0, 0], ["K", "4f", "1/3", "2/3", 0.5953], ["Zn", "2c", "1/3", "2/3", 0.25], ["Sb", "4f", "1/3", "2/3", 0.1076]], "relaxed_in": "r²SCAN+rVV10", "starting_structure": "a calculated one, made by putting other elements into a structure from the Materials Project or the Crystallography Open Database and relaxing it with the learned potential PET-OMat"}, "values": {"mean_charges_e": {"Cs": 0.68, "K": 0.75, "Zn": -0.07, "Sb": -1.43}, "mean_basin_volumes_Å3": {"Cs": 44.5, "K": 25.6, "Zn": 29.2, "Sb": 63.9}}, "ground_state": {"method": "r²SCAN+rVV10", "program": "our DFT code", "energy_above_hull_meV_per_atom": 3, "magnetic_order": "none"}, "run_times": {"this_property": ["Our DFT code, r²SCAN+rVV10 single point with Bader charges (14 atoms, 108 k-points): 26 s on 4 vCPUs (AMD EPYC)."]}}